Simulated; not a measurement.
{"formula": "Sn4Bi3", "space_group": "R-3m", "property": "Bader charges", "method": {"name": "r²SCAN+rVV10, with Bader's analysis of the density", "program": "our DFT code", "known_error": "In our tests on over 100 crystals, our DFT code's and VASP's mean charges of an element differed by 0.01 e in the median, and by about 0.3 e at most, in perchlorates, where our DFT code's match a calculation with all the electrons."}, "notes": ["Sites are numbered by element in the order of the structure's list, and are given only where an element's atoms differ by 0.05 e or more.", "A Bader charge is not an oxidation state: in a salt it's usually smaller, and in an alloy it also counts how the atoms share the space.", "Our own script averages the atoms' charges, and gives any maximum of the density on a bond between two like atoms of a non-metal or metalloid to those atoms.", "Electrons between the atoms, as in an electride, count as an atom's unless the density has a maximum there.", "The values leave out spin–orbit coupling."], "values": {"mean_charges_e": {"Sn": 0.17, "Bi": -0.23}, "charges_of_unlike_sites_e": {"Sn1": 0.11, "Sn2": 0.23, "Bi1": -0.27, "Bi2": -0.21}, "mean_basin_volumes_Å3": {"Sn": 28.5, "Bi": 33.8}}, "structure": {"cell": {"a": 4.432, "c": 37.944}, "sites": [["Sn", "6c", 0, 0, 0.143], ["Sn", "6c", 0, 0, 0.2861], ["Bi", "3a", 0, 0, 0], ["Bi", "6c", 0, 0, 0.4311]], "relaxed_in": "r²SCAN+rVV10", "starting_structure": "a calculated one from the Alexandria database"}, "ground_state": {"method": "r²SCAN+rVV10", "program": "our DFT code", "energy_above_hull_meV_per_atom": 79, "magnetic_order": "none"}, "notes_on_the_results": {"notes": ["The remaining notes are on the crystal's structure and ground state.", "The crystal's relaxation began in space group C2/m with 7 atoms in the primitive cell, and ended within 0.03 Å of the higher symmetry of space group R-3m."]}, "run_times": {"this_property": ["Our DFT code, r²SCAN+rVV10 single point with Bader charges (7 atoms, 432 k-points): 42 s on 4 vCPUs (Intel Xeon)."]}}